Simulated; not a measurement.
{"formula": "Mg2HfNbN4", "space_group": "P2/m", "property": "optical response and colour of a metal", "method": {"name": "r²SCAN", "program": "dft", "known_error": "In our tests on 21 metals, its reflectance near 633 nm missed the measured one by 4 percentage points in the median, but by 19 to 28 in copper, TiN and AuAl₂, and in an earlier test by 38 in VN."}, "notes": ["The spectrum is that of independent particles, without local fields or spin–orbit coupling. The free electrons' damping isn't calculated, but taken as 0.1 eV. The transitions between bands are smeared by 0.1 eV, and their lifetimes, which would smooth peaks and dips, are left out.", "A reflectance is a flat surface's at normal incidence, and the colour is that of its mirror reflection in daylight. They and ε are means over polarisations. The film is free-standing and has that mean ε, and the sunlight is AM1.5G. The sphere is far smaller than the wavelength, and a value for a range is a mean over photon energy. The dip is the lowest clear local minimum from 390 to 750 nm, and its place is only rough.", "The lowest plasmon is taken as the first energy at which ε₁ rises through zero with an ε₂ under 2, or under 5 if that zero is sharp. The strongest peak of energy loss can lie far higher."], "values": {"unscreened_plasma_energy_of_free_electrons_eV": 4.0, "least_unscreened_plasma_energy_over_polarisations_eV": 2.91, "polarisation_of_plasmon_and_onset": "in the direction in which the crystal conducts best", "lowest_plasmon_eV": 1.71, "interband_onset_eV": null, "width_of_clear_window_above_plasmon_eV": 0.96, "reflectance_percent": {"450 nm": 30, "550 nm": 18, "633 nm": 11, "650 nm": 10}, "permittivity_at_633_nm": {"ε1": 4.1, "ε2": 0.55}, "dip_in_reflectance": {"wavelength_nm": 690, "reflectance_percent": 8}, "interband_ε2": {"0.5 eV": 1.3, "0.75 eV": 0.45, "1 eV": 0.32, "1.25 eV": 0.3, "1.5 eV": 2.0, "2 eV": 0.31, "3 eV": 7.7, "5 eV": 3.5}, "colour_CIELAB": {"L*": 49, "a*": -1, "b*": -21, "C*": 21}, "sunlight_absorbed_by_an_opaque_piece_percent": 63, "daylight_through_a_10_nm_film_percent": 88, "width_of_hyperbolic_range_eV": 0.49, "absorption_of_a_small_sphere_in_water_um2_per_um3": {"400 to 700 nm": 3.0, "700 to 1350 nm": 20}, "mean_interband_ε2_from_800_to_2500_nm": 0.7}, "structure": {"cell": {"a": 5.415, "b": 3.111, "c": 5.428, "beta": 109.21}, "sites": [["Mg", "1a", 0, 0, 0], ["Mg", "1e", 0.5, 0.5, 0], ["Hf", "1f", 0, 0.5, 0.5], ["Nb", "1g", 0.5, 0, 0.5], ["N", "2m", 0.2521, 0, 0.7395], ["N", "2n", 0.2545, 0.5, 0.2578]], "relaxed_in": "r²SCAN", "starting_structure": "a calculated one from the Alexandria database"}, "ground_state": {"method": "r²SCAN", "program": "dft", "energy_above_hull_meV_per_atom": 72, "magnetic_order": "none"}, "notes_on_the_results": {"notes": ["The free electrons' plasma energy is 4.00 eV (4.8 along b, 4.0 at 4° from a and 2.9 nearly perpendicular to the ab plane). The plasmon is given for light polarised in the direction in which the crystal conducts best. With the transitions between bands, the lowest plasmon lies at 1.71 eV, where that polarisation's ε₁ rises through zero and ε₂, with the free electrons' part, is 0.59.", "Up to 8 eV, the mean ε₂ of the transitions between bands has local peaks of 2.1 at 1.5 eV, 10 at 3.2 eV and 9.4 at 7.5 eV. For light polarised in the direction in which the crystal conducts best, the ε₂ of the transitions between bands is already over 1 at 0.3 eV, the lowest energy that is looked at, so no onset is given. But it falls under 1 higher up. Counting only energies below 5 eV, it stays there longest from 0.62 eV, and that stretch ends at 2.67 eV. It stays under 1 from the plasmon up to 2.67 eV, which is a clear window of 0.96 eV.", "At 633 nm, by axis, ε is 2.4 + 0.43i along b, 4.6 + 0.89i along a and 5.2 + 0.33i perpendicular to the ab plane. Depending on the polarisation, the reflectance runs from 5 to 15%, a contrast of 10 points.", "Between 0.5 and 5 eV, a small sphere of it in water absorbs with its most prominent peak at 1.46 eV, where its cross-section for each volume is 56 μm² per μm³ and ε is −3.4 + 1.0i for the polarisation that absorbs most. The sphere's plasmon needs ε₁ near −3.5 and a small ε₂.", "From 1.16 eV to 1.65 eV the crystal is hyperbolic: ε₁ is negative for one polarisation and positive for another, and in both larger in size than ε₂. The loss matters least at 1.29 eV, where ε is −6.7 + 1.4i along b and 2.4 + 0.64i at 9° from c. Its lower end is set by the positive ε₁, and just beyond it ε is 0.70 + 0.72i perpendicular to the ab plane. Its upper end is set by the negative ε₁, and just beyond it ε is −0.62 + 0.64i along b."]}, "run_times": {"this_property": ["r²SCAN single point with independent-particle optics (8 atoms, 686 k-points, 81 bands, k·p interpolation between the k-points): 52 s on 4 vCPUs (AMD EPYC)."]}}